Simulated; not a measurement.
{"material": "ScNi₂ on F-terminated diamond(001)", "family": "contacts to diamond", "design": {"semiconductor": "diamond", "face": "(001)", "contact": "ScNi2", "termination": "F"}, "name": "ScNi₂ on F-terminated diamond(001)", "semiconductor": "diamond", "semiconductor_face": "(001)", "contact": "ScNi2", "contact_structure": "relaxed from COD 1522484", "contact_space_group": "Fd-3m", "spin": "none, so any magnetic order is left out", "terminating_element": "F", "segregated_element": null, "method": "Periodic cells of alternating semiconductor and contact, each with two interfaces and its own orientation of the contact, which takes the strain. The learned potential PET-MAD chose each cell's endings and arrangement. Our DFT code then relaxed all but the semiconductor's middle in r²SCAN (PAW, 480 eV). A barrier joins r²SCAN's Fermi level to the bulk's HSE06 band edges through the electrostatic potential in that middle, with spin–orbit coupling in the valence edge. It and the interface energy are means of the cell's two interfaces. The interface energy is against the bulk semiconductor and the strained contact, whose strain energy is the learned potential's, at the chemical potentials given, which are in the middle of any range that is left free, and against the pure element for any added atoms. That with no reservoir has each cell at the potentials that favour it least, of those that the two crystals allow. A relaxation has settled once its forces are under 0.12 eV/Å and the next step promises under 0.03 eV, or once they are under 0.35 eV/Å and two steps have gained under 0.03 eV.", "check_against_measurements": {"summary": "This method failed its comparison with measurements on such contacts. Against published hole barriers of 38 contacts on bare or terminated diamond, it was 0.62 eV off (root mean square), and 0.31 eV too high on average. The difference between two contacts or terminations was 0.66 eV off, which ties with the 0.67 eV of predicting none. Compounds and interface energies are unchecked. That comparison came before terminated faces were made to keep their order, and a rerun of most of those cases was no better. The calculated gap is 5.30 eV, against a measured 5.47 (as quoted by Baumann and Nemanich, Journal of Applied Physics 83, 2072, 1998). So these values are this method's, and aren't known to be a real contact's.", "properties": {}}, "notes": ["with one cell, the barrier is that of the arrangement found, and another search could give a different one", "the interface energy includes the added atoms' binding, against their own gas or crystal, so it can be negative", "every interface is clean and at 0 K; the search lets the outer 3 to 4 Å of each crystal mix, which for a reactive metal can take up most or all of the contact, as that may be only 11 Å thick", "the search is short and can miss the lowest arrangement, and the barriers have no image lowering or band bending", "the k-mesh is shifted to leave out the zone's centre, so states at a band's very edge aren't sampled; a negative barrier means that the Fermi level lies in the band, and its size is rough", "VASP supplied the band edges' small steps from the k-mesh to the true extrema, and the spin–orbit shift", "each face has one terminating atom for each of its outer atoms, and the search favoured arrangements that keep that layer on it under the contact"], "caution": "Some of these results are doubtful; see the notes after them.", "electron_barrier_eV": 0.34, "hole_barrier_eV": 4.96, "hse06_band_gap_eV": 5.3, "interface_energy_J_per_m2": -2.24, "interface_energy_with_no_reservoir_J_per_m2": -2.0, "values_are": "means over the cells", "cells_without_a_result": 0, "barrier_standard_error_eV": 0.23, "barrier_standard_error_is": "from the 0.23 eV by which such a contact's cells usually scatter", "chemical_potentials_against_the_elements_eV": {"C": 0.0, "Sc": -0.75, "Ni": -0.38}, "cells": [{"contact_face": "(100)", "contact_strains_percent": [4.0, 4.0], "area_angstrom2": 25.4, "formula": "C76F8Ni16Sc9", "electron_barrier_eV": 0.34, "hole_barrier_eV": 4.96, "interface_energy_J_per_m2": -2.24, "k_mesh": [6, 6, 1], "largest_force_eV_per_angstrom": 0.121, "relaxation_settled": true, "thickest_mixed_layer_angstrom": 0.0, "contact_atoms": 25, "contact_atoms_over_3.6_angstrom_from_the_semiconductors": 25, "structure_from_the_learned_potential": {"lattice_angstrom": [[5.035, 0.0, 0.0], [0.0, 5.035, 0.0], [1.356, 0.978, 35.377]], "species": ["Sc", "Ni", "Ni", "Sc", "Ni", "Ni", "Sc", "F", "F", "F", "F", "C", "C", "C", "C", "C", "C", "C", "C", "C", "C", "C", "C", "C", "C", "C", "C", "C", "C", "C", "C", "C", "C", "C", "C", "C", "C", "C", "C", "C", "C", "C", "C", "C", "C", "C", "C", "C", "C", "C", "C", "C", "C", "C", "C", "C", "C", "C", "C", "C", "C", "C", "C", "C", "C", "C", "C", "C", "C", "C", "C", "C", "C", "C", "C", "C", "C", "C", "C", "C", "C", "C", "C", "C", "C", "C", "C", "F", "F", "F", "F", "Sc", "Ni", "Ni", "Sc", "Ni", "Ni", "Sc", "Ni", "Ni", "Sc", "Ni", "Ni", "Sc", "Ni", "Ni", "Sc", "Ni", "Ni"], "cartesian_positions_angstrom": [[1.249, 4.055, -13.54], [3.763, 0.276, -12.696], [3.763, 2.723, -12.601], [1.251, 1.526, -11.953], [0.072, 4.078, -11.181], [2.429, 4.081, -11.172], [3.766, 1.19, -10.121], [2.52, 2.522, -8.342], [5.016, 2.522, -8.347], [2.528, 0.01, -8.341], [5.026, 0.033, -8.342], [2.969, 2.522, -7.021], [4.581, 2.522, -7.022], [2.974, 0.01, -7.014], [4.578, 0.008, -7.018], [2.587, 3.785, -6.251], [4.967, 3.782, -6.255], [2.588, 1.268, -6.241], [4.963, 1.266, -6.246], [1.259, 3.781, -5.429], [1.256, 1.258, -5.422], [3.781, 3.783, -5.262], [3.775, 1.261, -5.258], [1.263, 2.523, -4.499], [1.255, 0.0, -4.493], [3.775, 2.521, -4.407], [3.778, 0.005, -4.405], [2.518, 2.518, -3.561], [2.518, 0.0, -3.561], [0.0, 2.518, -3.561], [0.0, 0.0, -3.561], [2.518, 3.777, -2.67], [2.518, 1.259, -2.67], [0.0, 3.777, -2.67], [0.0, 1.259, -2.67], [3.777, 1.259, -1.78], [3.777, 3.777, -1.78], [1.259, 1.259, -1.78], [1.259, 3.777, -1.78], [3.777, 2.518, -0.89], [3.777, 5.036, -0.89], [1.259, 2.518, -0.89], [1.259, 5.036, -0.89], [0.0, 0.0, 0.0], [0.0, 2.518, 0.0], [2.518, 0.0, 0.0], [2.518, 2.518, 0.0], [0.0, 1.259, 0.89], [0.0, 3.777, 0.89], [2.518, 1.259, 0.89], [2.518, 3.777, 0.89], [1.259, 3.777, 1.78], [1.259, 1.259, 1.78], [3.777, 3.777, 1.78], [3.777, 1.259, 1.78], [1.259, 0.0, 2.67], [1.259, 2.518, 2.67], [3.777, 0.0, 2.67], [3.777, 2.518, 2.67], [2.518, 2.518, 3.561], [2.518, 0.0, 3.561], [5.036, 2.518, 3.561], [5.036, 0.0, 3.561], [5.039, 1.246, 4.45], [2.519, 1.245, 4.453], [-0.008, 3.788, 4.452], [2.516, 3.792, 4.454], [3.773, 3.793, 5.34], [1.254, 3.794, 5.336], [1.26, 1.246, 5.34], [3.779, 1.244, 5.339], [3.778, 2.52, 6.177], [1.256, 2.521, 6.175], [1.255, 5.038, 6.282], [3.766, 5.034, 6.281], [-0.0, 2.518, 7.034], [2.515, 2.522, 7.033], [-0.008, 5.036, 7.204], [2.512, 0.004, 7.21], [-0.001, 3.704, 8.027], [-0.006, 1.333, 8.024], [2.517, 3.711, 8.028], [2.507, 1.334, 8.028], [3.775, 3.322, 8.801], [1.25, 1.718, 8.8], [1.26, 3.322, 8.8], [3.772, 1.715, 8.797], [1.266, 3.767, 10.121], [3.796, 3.777, 10.12], [1.246, 1.271, 10.122], [3.782, 1.277, 10.124], [-0.017, 2.527, 11.902], [2.612, 1.187, 12.918], [2.608, 3.852, 12.92], [0.082, 0.007, 13.716], [1.293, 2.52, 14.381], [3.88, 2.522, 14.411], [2.603, 0.004, 15.28], [0.083, 3.778, 16.091], [0.082, 1.264, 16.092], [2.598, 2.522, 16.92], [1.34, 0.004, 17.739], [3.863, 0.004, 17.744], [0.083, 2.515, 18.563], [2.601, 1.27, 19.38], [2.601, 3.781, 19.385], [0.088, -0.011, 20.204], [3.86, 2.524, 21.034], [1.342, 2.524, 21.038]]}, "structure_relaxed_in_r2scan": {"lattice_angstrom": [[5.035, 0.0, 0.0], [0.0, 5.035, 0.0], [1.324, 1.032, 36.945]], "species": ["Sc", "Ni", "Ni", "Sc", "Ni", "Ni", "Sc", "F", "F", "F", "F", "C", "C", "C", "C", "C", "C", "C", "C", "C", "C", "C", "C", "C", "C", "C", "C", "C", "C", "C", "C", "C", "C", "C", "C", "C", "C", "C", "C", "C", "C", "C", "C", "C", "C", "C", "C", "C", "C", "C", "C", "C", "C", "C", "C", "C", "C", "C", "C", "C", "C", "C", "C", "C", "C", "C", "C", "C", "C", "C", "C", "C", "C", "C", "C", "C", "C", "C", "C", "C", "C", "C", "C", "C", "C", "C", "C", "F", "F", "F", "F", "Sc", "Ni", "Ni", "Sc", "Ni", "Ni", "Sc", "Ni", "Ni", "Sc", "Ni", "Ni", "Sc", "Ni", "Ni", "Sc", "Ni", "Ni"], "cartesian_positions_angstrom": [[1.273, 4.002, -14.521], [3.79, 0.218, -13.653], [3.79, 2.716, -13.631], [1.27, 1.484, -12.989], [0.093, 3.998, -12.11], [2.452, 3.998, -12.11], [3.788, 1.41, -11.38], [2.514, 2.517, -8.316], [5.043, 2.518, -8.319], [2.512, -0.001, -8.316], [5.042, -0.002, -8.319], [2.966, 2.519, -7.044], [4.588, 2.516, -7.047], [2.966, 0.0, -7.046], [4.588, 0.001, -7.048], [2.594, 3.777, -6.241], [4.957, 3.777, -6.244], [2.596, 1.259, -6.241], [4.958, 1.258, -6.242], [1.258, 3.775, -5.427], [1.259, 1.258, -5.427], [3.777, 3.776, -5.259], [3.778, 1.259, -5.259], [1.259, 2.516, -4.498], [1.258, -0.001, -4.499], [3.777, 2.518, -4.406], [3.777, 0.0, -4.406], [2.518, 2.518, -3.561], [2.518, 0.0, -3.561], [0.0, 2.518, -3.561], [0.0, 0.0, -3.561], [2.518, 3.777, -2.67], [2.518, 1.259, -2.67], [0.0, 3.777, -2.67], [0.0, 1.259, -2.67], [3.777, 1.259, -1.78], [3.777, 3.777, -1.78], [1.259, 1.259, -1.78], [1.259, 3.777, -1.78], [3.777, 2.518, -0.89], [3.777, 5.036, -0.89], [1.259, 2.518, -0.89], [1.259, 5.036, -0.89], [0.0, 0.0, 0.0], [0.0, 2.518, 0.0], [2.518, 0.0, 0.0], [2.518, 2.518, 0.0], [0.0, 1.259, 0.89], [0.0, 3.777, 0.89], [2.518, 1.259, 0.89], [2.518, 3.777, 0.89], [1.259, 3.777, 1.78], [1.259, 1.259, 1.78], [3.777, 3.777, 1.78], [3.777, 1.259, 1.78], [1.259, 0.0, 2.67], [1.259, 2.518, 2.67], [3.777, 0.0, 2.67], [3.777, 2.518, 2.67], [2.518, 2.518, 3.561], [2.518, 0.0, 3.561], [5.036, 2.518, 3.561], [5.036, 0.0, 3.561], [5.035, 1.246, 4.452], [2.518, 1.246, 4.452], [0.001, 3.79, 4.451], [2.516, 3.789, 4.451], [3.776, 3.79, 5.34], [1.259, 3.791, 5.341], [1.259, 1.246, 5.341], [3.776, 1.245, 5.34], [3.776, 2.517, 6.177], [1.259, 2.519, 6.179], [1.26, 5.035, 6.284], [3.777, 5.036, 6.283], [-0.001, 2.517, 7.033], [2.519, 2.518, 7.034], [0.0, 5.036, 7.209], [2.518, 0.001, 7.211], [0.002, 3.698, 8.018], [-0.0, 1.338, 8.02], [2.518, 3.698, 8.02], [2.518, 1.338, 8.022], [3.778, 3.324, 8.818], [1.258, 1.71, 8.822], [1.259, 3.327, 8.822], [3.778, 1.709, 8.822], [1.256, 3.774, 10.103], [3.78, 3.775, 10.096], [1.253, 1.258, 10.103], [3.778, 1.258, 10.101], [0.03, 2.499, 12.736], [2.608, 1.161, 13.499], [2.608, 3.845, 13.5], [0.086, -0.019, 14.371], [1.319, 2.502, 15.004], [3.868, 2.502, 15.026], [2.604, -0.012, 15.9], [0.082, 3.748, 16.71], [0.082, 1.255, 16.708], [2.59, 2.506, 17.537], [1.336, -0.015, 18.342], [3.86, -0.015, 18.343], [0.074, 2.495, 19.16], [2.596, 1.251, 19.975], [2.596, 3.761, 19.979], [0.08, -0.026, 20.783], [3.865, 2.505, 21.613], [1.326, 2.505, 21.612]]}}], "notes_on_the_results": {"notes": ["at electron barriers under 0.36 eV the Fermi level is inside r²SCAN's own conduction band, whose electrons may hold the barrier up", "the search could add or remove atoms at the chemical potentials given, as if from a reservoir, and the interface energy includes what that gained; had the two crystals been their only source, with pure elements left over, the same cells would give −2.00 J/m², or less if those elements reacted in turn"]}, "run_times": ["structure search with the learned potential PET-MAD, 2 runs (109 to 167 atoms): 1,135 to 1,639 s each on 16 vCPUs (AMD EPYC).", "r²SCAN relaxation in our DFT code (109 atoms): 575 s on 16 vCPUs (AMD EPYC).", "r²SCAN single point in our DFT code (109 atoms): 439 s on 16 vCPUs (AMD EPYC)."]}